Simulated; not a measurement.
{"formula": "Mg2Ir2Sn", "space_group": "Immm", "property": "optical response and colour of a metal", "method": {"name": "r²SCAN", "program": "dft", "known_error": "In our tests on 21 metals, its reflectance near 633 nm missed the measured one by 4 percentage points in the median, but by 19 to 28 in copper, TiN and AuAl₂, and in an earlier test by 38 in VN."}, "notes": ["The spectrum is that of independent particles, without local fields or spin–orbit coupling. The free electrons' damping isn't calculated, but taken as 0.1 eV. The transitions between bands are smeared by 0.1 eV, and their lifetimes, which would smooth peaks and dips, are left out.", "A reflectance is a flat surface's at normal incidence, and the colour is that of its mirror reflection in daylight. They and ε are means over polarisations. The film is free-standing and has that mean ε, and the sunlight is AM1.5G. The sphere is far smaller than the wavelength, and a value for a range is a mean over photon energy.", "The lowest plasmon is taken as the first energy at which ε₁ rises through zero with an ε₂ under 2, or under 5 if that zero is sharp. The strongest peak of energy loss can lie far higher. Over 8 eV ε₁ often grazes zero, so the plasmon can be many eV wide, and another zero could have counted. Its energy hasn't been tested against measurement."], "structure": {"cell": {"a": 4.181, "b": 5.683, "c": 7.645}, "sites": [["Mg", "4i", 0, 0, 0.3027], ["Ir", "4g", 0, 0.2785, 0], ["Sn", "2b", 0, 0.5, 0.5]], "relaxed_in": "r²SCAN", "starting_structure": "a calculated one from the Alexandria database"}, "values": {"unscreened_plasma_energy_of_free_electrons_eV": 5.03, "least_unscreened_plasma_energy_over_polarisations_eV": 4.15, "polarisation_of_plasmon_and_onset": "along a", "lowest_plasmon_eV": 16.04, "interband_onset_eV": null, "reflectance_percent": {"450 nm": 43, "550 nm": 46, "633 nm": 52, "650 nm": 53}, "permittivity_at_633_nm": {"ε1": -2.2, "ε2": 16}, "interband_ε2": {"0.5 eV": 36, "0.75 eV": 24, "1 eV": 16, "1.25 eV": 14, "1.5 eV": 15, "2 eV": 15, "3 eV": 8.3, "5 eV": 12}, "plasmonic_quality_−ε1/ε2_at_633_nm": 0.14, "colour_CIELAB": {"L*": 74, "a*": 3, "b*": 5, "C*": 6}, "sunlight_absorbed_by_an_opaque_piece_percent": 46, "daylight_through_a_10_nm_film_percent": 34, "width_of_hyperbolic_range_eV": 0.0, "absorption_of_a_small_sphere_in_water_um2_per_um3": {"400 to 700 nm": 19, "700 to 1350 nm": 7.3}, "mean_interband_ε2_from_800_to_2500_nm": 20}, "ground_state": {"method": "r²SCAN", "program": "dft", "energy_above_hull_meV_per_atom": 65, "magnetic_order": "none"}, "notes_on_the_results": {"notes": ["The free electrons' plasma energy is 5.03 eV (6.1 along a, 4.7 along b and 4.1 along c). The plasmon is given for light polarised along a, where the crystal conducts best. That polarisation's ε₁ first rises through zero at 1.45 eV, but with an ε₂ of 19 that is too damped to count as a plasmon. The lowest zero that is sharp, or has little loss, is the plasmon at 16.04 eV.", "Up to 8 eV, the mean ε₂ of the transitions between bands has local peaks of 37 at 0.6 eV, 18 at 1.8 eV and 14 at 4.7 eV. For light polarised along a, the ε₂ of the transitions between bands is already over 1 at 0.3 eV, the lowest energy that is looked at, so no onset is given. A clear window, in which it stays under 1 just above the plasmon, is looked for only where the plasmon lies under 5 eV.", "At 633 nm, by axis, ε is −9.7 + 23i along a, −2.1 + 8.5i along b and 5.1 + 17i along c. Depending on the polarisation, it reflects 65% along a, 46% along b and 47% along c, a contrast of 19 points.", "The absorption of a small sphere of it in water has no strong, clear peak between 0.5 and 5 eV, but rises to 48 μm² per μm³ by 5 eV. The sphere's plasmon needs ε₁ near −3.5 and a small ε₂.", "From 1.09 eV to 3.64 eV, ε₁ is negative for one polarisation and positive for another, and that is the widest of several such stretches. But to count as hyperbolic it has to be larger in size than ε₂ in both, and no such range is 0.05 eV wide. Within that stretch it comes nearest at 1.25 eV, where ε is −11 + 17i along a, −9.1 + 21i along b and 6.0 + 9.0i along c."]}, "run_times": {"this_property": ["r²SCAN single point with independent-particle optics (5 atoms, 720 k-points, 180-point k-mesh for the optics, 73 bands, k·p interpolation between the k-points): 44 s on 4 vCPUs (AMD EPYC)."]}}